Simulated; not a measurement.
{"formula": "ErCuAs2", "space_group": "P4/nmm", "property": "electric field gradients and quadrupole couplings", "method": {"name": "r²SCAN", "program": "our DFT code", "known_error": "In our tests on 74 crystals, 83 quadrupole couplings of various elements lay typically 10% from the measured ones, and within 25% four times in five, though small ones can be far off."}, "notes": ["The gradients are for atoms at rest. Vzz is the tensor's principal value of largest size. A coupling is the size of eQVzz/h, for the isotope's tabulated quadrupole moment Q (Stone, IAEA, INDC(NDS)-0833, 2021). A site's number counts its element's sites in the structure's order.", "In our tests on five metals of lanthanides with 4f in the core, each relaxed in both codes, our DFT code's and VASP's gradients at atoms other than the lanthanide and Pt differed by up to a quarter, and small ones and their asymmetries by more.", "Any hyperfine field from the 4f moments of Er is left out.", "The remaining notes are on the crystal's structure and ground state.", "Er is calculated as trivalent, with its 4f electrons held in the core, so their moment and levels are left out. Its PAW file is pslibrary's, regenerated with an added f projector that was set by agreement with VASP."], "caution": "Some of these results are doubtful; see the notes after them.", "structure": {"origin_choice": 2, "cell": {"a": 3.857, "c": 9.806}, "sites": [["Er", "2c", 0.25, 0.25, 0.2647], ["Cu", "2a", 0.75, 0.25, 0], ["As", "2b", 0.75, 0.25, 0.5], ["As", "2c", 0.25, 0.25, 0.8394]], "relaxed_in": "r²SCAN", "starting_structure": "a measured one from the Crystallography Open Database"}, "values": {"sites": {"Er": {"Vzz_1e21_V_per_m2": null}, "Cu": {"Vzz_1e21_V_per_m2": 0.99, "asymmetry": 0.0, "Vzz_axis": "along c", "isotope": "63Cu", "quadrupole_coupling_size_MHz": 5.27, "highest_NQR_line_MHz": 2.64}, "As1": {"Vzz_1e21_V_per_m2": -28.9, "asymmetry": 0.0, "isotope": "75As", "quadrupole_coupling_size_MHz": 217, "highest_NQR_line_MHz": 109}, "As2": {"Vzz_1e21_V_per_m2": 2.74, "asymmetry": 0.0, "isotope": "75As", "quadrupole_coupling_size_MHz": 20.6, "highest_NQR_line_MHz": 10.3}}}, "ground_state": {"method": "r²SCAN", "program": "our DFT code", "energy_above_hull_meV_per_atom": 0, "magnetic_order_without_4f_moments": "none"}, "notes_on_the_results": {"notes": ["In 10²¹ V/m², Vzz comes out as +2.74 (asymmetry 0.00) at Er. That isn't given as a value, since the 4f electrons are frozen as a round shell, which leaves out their own gradient.", "By Löwdin's projections, Cu's d orbitals hold 9.75 electrons, and dxy + dx²−y² − (dxz + dyz)/2 − dz² is +0.03, with z along the axis of Vzz. These counts move charge from anions to cations, so they compare only between sites with like neighbours, and to about 0.03 electron. A positive imbalance makes Vzz more positive, but uneven p orbitals, which aren't counted, often outweigh it.", "At As1 and As2, a coarser mesh of k-points may change the gradient by up to a quarter, or by 0.04 × 10²¹ V/m² where it is small."]}, "run_times": {"this_property": ["Our DFT code, r²SCAN single point with electric field gradients (8 atoms, 2,700 k-points): 18 s on 16 vCPUs (AMD EPYC).", "Our DFT code, r²SCAN single point with electric field gradients (8 atoms, 1,296 k-points): 30 s on 4 vCPUs (AMD EPYC).", "Our DFT code, r²SCAN single point (8 atoms, 588 k-points): 24 s on 4 vCPUs (AMD EPYC).", "Together these used 8.4 vCPU-minutes."]}}